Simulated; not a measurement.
{"formula": "UTeO6", "space_group": "P2_1/c", "property": "refractive index and optical absorption", "method": {"name": "r²SCAN by independent particles, moved to HSE06's gap, without excitons, local fields, phonons or spin–orbit coupling", "program": "dft", "known_error": "In our tests on 54 crystals with direct gaps over 1.2 eV, it missed the refractive index measured below the gap by 3% on average, while Abbe numbers were about a quarter too high, and absorption near the edge was often only half the measured."}, "notes": ["The onsets share the error of HSE06's gap. In our three tests on gaps that end in an empty f level, HSE06 without spin–orbit coupling lay 0 to 1.1 eV above the measured optical gap.", "Coordinates of k are in the reciprocal axes of the conventional cell.", "The remaining notes are on the crystal's structure and ground state.", "Where empty 5f levels set the gap, that in r²SCAN can be far narrower than a hybrid functional's, and we haven't tested it against measurement.", "With spin–orbit coupling a gap in r²SCAN is usually too narrow, so it needn't be nearer the real one than the gap without."], "caution": "Some of these results are doubtful; see the notes after them.", "values": {"refractive_index_at_long_wavelengths": 2.09, "electronic_permittivity": 4.39, "refractive_index_at_589_nm": 2.18, "birefringence_at_long_wavelengths": 0.004, "birefringence_at_589_nm": 0.005, "abbe_number": 17, "onset_of_direct_absorption_at_1_per_μm_eV": 3.77, "onset_above_band_gap_eV": 0.55, "onset_of_direct_absorption_at_10_per_μm_eV": 3.96, "direct_absorption_at_589_nm_per_μm": 0, "efficiency_of_an_ideal_solar_cell_0.5_μm_thick_by_direct_absorption_percent": 0.7}, "structure": {"cell": {"a": 5.434, "b": 5.569, "c": 9.481, "beta": 124.93}, "sites": [["U", "2a", 0, 0, 0], ["Te", "2d", 0.5, 0, 0.5], ["O", "4e", 0.1803, 0.0108, 0.2601], ["O", "4e", 0.2626, 0.7047, 0.0401], ["O", "4e", 0.3374, 0.2244, 0.0395]], "relaxed_in": "r²SCAN", "starting_structure": "a guess, made by putting other elements into another crystal's structure, and relaxing or resizing it with learned potentials"}, "ground_state": {"method": "r²SCAN", "program": "dft", "energy_above_hull_meV_per_atom": 0, "magnetic_order": "none"}, "notes_on_the_results": {"notes": ["Every transition is moved up by 1.31 eV, which makes the least direct gap 3.30 eV, as in HSE06. The band gap in HSE06 is 3.22 eV, and without phonons nothing is absorbed between the two.", "The transition across r²SCAN's least direct gap, at the zone-boundary point k = (0.5, 0, 0), is forbidden or nearly so: its Kane energy 2|p|²/m is under 0.01 eV. No transition at that point up to 3.0 eV higher has a mean Kane energy of 1 eV.", "Direct absorption that is under 1 per μm, but can still matter in a thick piece, begins at the least direct gap of 3.30 eV.", "Some polarisation reaches 1 per μm at 3.55 eV, and at 3.80 eV all of them do, a spread of 0.25 eV. The first polarisation lies along b and the last nearly perpendicular to the ab plane, 90° apart. In between, the strongest absorption falls back to 0.66 per μm, at 3.64 eV.", "Up to 10 eV, the mean ε₂, smoothed by 0.1 eV, has peaks of 5.0 at 4.2 eV, 4.9 at 6.5 eV and 4.7 at 7.6 eV.", "With an empty 5f shell, the real absorption can begin far under HSE06's gap. UO₃'s begins about 1 eV under it (Wei et al., Chem. Sci. 16, 6744, 2025), and uranyl salts absorb from 2.5 eV (Skrodzki et al., Sci. Rep. 8, 11629, 2018), though our HSE06 gives UO₂F₂ a gap of 5.0 eV. If p, d or f levels of uranium and Te form a band edge, spin–orbit coupling mixes them, which can brighten a weak or forbidden transition, though not one that parity forbids, and can shrink the spread between polarisations. r²SCAN misplaces the f levels of uranium, so the transitions from or to them are unreliable.", "Spin–orbit coupling, which is left out, narrows the least direct gap by 0.21 eV, and may move the onsets by as much."]}, "run_times": {"this_property": ["HSE06 single point with band energies (16 atoms, 40 k-points, bands at 6 k-points): 2.0 min on 16 vCPUs (AMD EPYC).", "r²SCAN single point with independent-particle optics (16 atoms, 72 k-points, 36-point k-mesh for the optics, 140 bands, k·p interpolation between the k-points): 89 s on 4 vCPUs (AMD EPYC).", "r²SCAN single point with independent-particle optics (16 atoms, 72 k-points, 1 k-point for the optics, 48 empty bands): 33 s on 4 vCPUs (AMD EPYC).", "Together these used 40 vCPU-minutes."]}}